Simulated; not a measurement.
{"material": "amorphous SiO₂/largely crystalline HfO₂ with an oxide layer of Li, at 3.6×10¹⁴ cations/cm²", "family": "thinner and thicker dipole layers between amorphous silica and largely crystalline hafnia", "design": {"dopant": "Li", "codopant": null, "share": 50, "cations": 4}, "added_cations_1e14_per_cm2": {"Li": 3.63}, "method": "Learned potentials made this structure. NEP89 quenched the two films, and PET-MAD relaxed them, and then, with every mass set to 25 u, melted the middle of the stack at 5000 K, held it at 3200 K for 4.5 ps, cooled it to 1400 K in 9 ps and then to 100 K, and relaxed it. r²SCAN at 500 eV (PAW, Γ point, dipole correction) then relaxed it for up to 12 steps, towards 0.12 eV/Å. Atoms tagged 0 stayed where the potentials put them, and those tagged 2 moved as one body. The undoped stacks' and crystalline oxides' values were calculated beforehand in the DFT code, with the same PAW files. A threshold shift is the vacuum step of a blank, which is the same stack with a layer of HfO₂, less this stack's. The blank's layer has as many cations as this one. What HSE06 adds to the blank is taken from a blank with eight. No cell was tested for whether bonds still join the silica to the hafnia.", "check_against_measurements": "At this dose the method failed its check. With La, Al and Y, mean shifts from the blank were 0.165 V off, where predicting no shift gives 0.166, though the three came out in the measured order. From the stack with no layer, which wasn't the check's zero, they were 0.05 V off. The measured values were interpolated or scaled from other doses, and the other elements and quantities are unchecked at this one. No measured shift was compared for Li.", "limits": "There is no silicon channel, gate metal or fixed charge, and the layer was put at the interface by hand. The potentials have no explicit long-range electrostatics. PET-MAD's energies favour large dipoles more than r²SCAN's do, so it probably exaggerates differences between layers. The slab's free faces can set its gap. The melt's height is fixed by an assumed volume for each oxide, which the added thickness mostly repeats.", "note": "This is one small glass. Its step scatters from glass to glass by 0.6 to 1.2 V, depending on the layer, so only the mean of many is a prediction. A state's shares are as the DFT code divides it among the atoms, and another division would give other shares.", "zero_of_the_shifts": "The blank only adds HfO₂ to HfO₂, which should shift nothing, yet its vacuum step lies 0.21 ± 0.05 V from that of the stack with no layer, for an unknown cause. So the zero of these shifts is unsure by about that much, and those from the blank were mostly more negative than the measured ones.", "threshold_shift_of_all_cells_V": {"mean": -0.721, "standard_error": 0.085, "cells": 127, "mean_from_the_stack_with_no_layer": -0.509}, "r2SCAN": {"vacuum_step_hafnia_less_silica_eV": -1.422, "slab_gap_eV": 4.469, "highest_filled_state_shares": {"Si": 0.0, "O": 0.94, "Hf": 0.04, "Li": 0.01}, "lowest_empty_state_shares": {"Si": 0.0, "O": 0.4, "Hf": 0.6, "Li": 0.0}, "threshold_shift_V": -0.234, "largest_force_left_eV_per_angstrom": 0.063, "dopants": {"Li": {"effective_coordination_number": 3.05, "oxygen_bond_angstrom": 2.002, "share_of_its_oxygens_on_Si": 0.43, "share_of_its_oxygens_on_Hf": 0.79}}, "Si_O_Si_bridges": 44, "oxygens_on_one_Si": 8, "O_O_bonds": 0}, "structure_from_the_learned_potentials": {"cell_angstrom": [10.5, 10.5, 27.0], "elements": "Si O O Si O O Si O O O O O O O O O O O Si Si O Si O O O O Si Si O O Si O O Si Si O Si O Si Si O O O O Si Si O O O O O O O Si Si O O O Si Si Si O O Si O O O Si O O O Si O O O O Hf O O O O Hf O O O O Hf O O O O O O Hf O Hf O O Hf O O O O Hf Hf Hf Hf Hf O Hf Hf Hf Hf O Hf Hf Hf O Hf O O O O Hf O Hf O O O O O O O O O O Hf O O Hf O Hf O O Li Li Li O O Li", "tags": "001001101000110110010000100110111011001001111000011011011100100101110101111211211112112222121222212212221121211121221122111221112212122211222112111111", "positions_angstrom": [[9.808, 4.388, 6.157], [6.827, 3.411, 7.951], [9.175, 6.876, 12.371], [0.954, 9.727, 6.604], [6.502, 7.398, 5.608], [4.971, 6.849, 10.001], [3.033, 4.529, 9.352], [2.878, 5.903, 8.513], [8.553, 7.536, 9.937], [0.759, 0.532, 5.619], [5.803, 4.938, 6.16], [9.678, 7.114, 7.612], [5.205, 6.02, 12.608], [4.283, 0.807, 11.751], [9.866, 4.404, 7.772], [2.954, 8.308, 9.342], [9.741, 1.22, 12.035], [4.779, 7.23, 7.446], [6.358, 0.833, 6.592], [8.609, 0.291, 11.309], [8.28, 4.0, 5.763], [10.03, 7.358, 6.049], [0.396, 3.266, 5.664], [7.738, 0.859, 7.491], [6.16, 4.634, 10.374], [0.888, 8.255, 5.923], [6.811, 3.658, 6.354], [9.788, 6.962, 10.833], [2.102, 9.922, 11.21], [4.859, 0.7, 7.309], [10.484, 4.226, 9.272], [2.975, 7.575, 11.896], [5.757, 2.656, 12.853], [3.263, 0.778, 7.743], [5.826, 3.488, 9.246], [3.55, 4.844, 10.879], [3.914, 7.117, 8.789], [10.159, 9.804, 7.626], [5.752, 1.616, 11.622], [6.037, 6.415, 6.804], [4.265, 3.652, 8.77], [0.316, 3.573, 12.668], [5.85, 2.122, 10.088], [1.576, 3.891, 9.22], [1.049, 4.303, 13.954], [0.844, 1.93, 6.469], [7.196, 6.24, 7.962], [6.655, 10.052, 5.611], [10.175, 5.834, 5.483], [1.792, 1.934, 11.345], [10.137, 5.507, 10.212], [2.39, 1.992, 7.032], [0.621, 7.855, 10.695], [2.862, 0.797, 10.896], [7.415, 8.677, 6.006], [8.713, 9.315, 11.924], [9.988, 2.991, 10.221], [3.204, 0.952, 9.338], [9.21, 0.554, 8.138], [8.287, 7.394, 8.381], [0.241, 2.392, 11.545], [6.299, 2.237, 5.748], [8.869, 8.301, 5.361], [2.162, 8.364, 10.781], [10.222, 1.77, 7.669], [4.844, 2.533, 15.93], [7.095, 0.71, 11.69], [5.02, 5.605, 11.052], [7.6, 8.695, 7.648], [8.95, 0.333, 9.719], [2.43, 9.941, 7.272], [8.716, 8.294, 13.182], [6.214, 5.433, 18.045], [7.319, 8.213, 14.048], [3.363, 8.416, 14.54], [6.283, 8.905, 21.627], [6.545, 2.202, 14.654], [5.949, 7.66, 16.566], [2.785, 8.907, 21.629], [8.347, 8.418, 16.81], [9.891, 0.048, 17.972], [8.207, 1.303, 17.532], [9.362, 5.284, 17.771], [4.53, 6.502, 19.625], [1.971, 3.339, 14.878], [8.236, 0.272, 15.817], [4.528, 2.504, 21.201], [9.781, 6.466, 21.586], [1.032, 9.226, 19.816], [2.782, 3.652, 21.639], [7.725, 5.64, 15.698], [6.279, 1.211, 21.572], [2.776, 2.443, 17.471], [2.782, 10.342, 20.096], [1.024, 1.256, 19.616], [6.284, 10.342, 20.099], [4.528, 1.251, 19.615], [7.32, 2.81, 16.657], [9.783, 10.346, 20.102], [9.783, 8.909, 21.634], [9.936, 2.531, 17.12], [4.533, 9.224, 19.81], [8.032, 1.255, 19.62], [4.533, 7.758, 21.206], [2.625, 9.127, 16.288], [8.923, 4.086, 16.044], [1.029, 2.504, 21.206], [3.348, 3.896, 16.163], [6.276, 3.653, 21.629], [1.047, 1.394, 17.512], [6.649, 9.386, 15.715], [9.971, 9.355, 16.052], [8.034, 7.758, 21.206], [4.184, 5.653, 15.462], [6.28, 5.092, 20.105], [2.78, 5.093, 20.111], [4.537, 6.485, 17.43], [6.12, 0.295, 14.335], [1.032, 7.76, 21.211], [9.78, 1.213, 21.577], [1.951, 5.539, 13.496], [1.142, 0.176, 15.917], [8.206, 3.2, 14.283], [9.782, 5.096, 20.112], [8.035, 6.504, 19.624], [4.456, 1.097, 17.45], [9.869, 8.755, 14.188], [4.513, 10.114, 16.152], [8.032, 3.978, 19.819], [8.036, 9.227, 19.814], [3.002, 5.094, 17.798], [2.782, 6.465, 21.582], [6.362, 0.278, 17.865], [2.778, 1.211, 21.567], [1.031, 3.979, 19.824], [6.285, 6.462, 21.577], [3.501, 6.696, 13.576], [0.873, 8.094, 16.525], [4.527, 3.975, 19.814], [8.03, 2.506, 21.206], [9.779, 3.655, 21.638], [7.817, 6.576, 17.44], [2.74, 0.012, 17.987], [1.028, 6.507, 19.628], [9.034, 4.486, 13.18], [4.374, 10.156, 13.756], [6.582, 6.449, 14.485], [10.307, 4.826, 14.809], [3.192, 7.864, 17.651], [1.436, 6.884, 17.829]]}, "structure_after_r2SCAN": {"cell_angstrom": [10.5, 10.5, 27.0], "elements": "Si O O Si O O Si O O O O O O O O O O O Si Si O Si O O O O Si Si O O Si O O Si Si O Si O Si Si O O O O Si Si O O O O O O O Si Si O O O Si Si Si O O Si O O O Si O O O Si O O O O Hf O O O O Hf O O O O Hf O O O O O O Hf O Hf O O Hf O O O O Hf Hf Hf Hf Hf O Hf Hf Hf Hf O Hf Hf Hf O Hf O O O O Hf O Hf O O O O O O O O O O Hf O O Hf O Hf O O Li Li Li O O Li", "tags": "001001101000110110010000100110111011001001111000011011011100100101110101111211211112112222121222212212221121211121221122111221112212122211222112111111", "positions_angstrom": [[9.808, 4.388, 6.157], [6.827, 3.411, 7.951], [9.19, 6.772, 12.305], [0.954, 9.727, 6.604], [6.502, 7.398, 5.608], [5.004, 6.827, 9.964], [3.04, 4.528, 9.351], [2.878, 5.903, 8.513], [8.562, 7.481, 9.93], [0.759, 0.532, 5.619], [5.803, 4.938, 6.16], [9.678, 7.114, 7.612], [5.324, 5.992, 12.538], [4.316, 0.728, 11.714], [9.866, 4.404, 7.772], [2.966, 8.313, 9.325], [9.795, 1.135, 12.003], [4.779, 7.23, 7.446], [6.358, 0.833, 6.592], [8.633, 0.238, 11.288], [8.28, 4.0, 5.763], [10.03, 7.358, 6.049], [0.396, 3.266, 5.664], [7.738, 0.859, 7.491], [6.205, 4.593, 10.339], [0.888, 8.255, 5.923], [6.811, 3.658, 6.354], [9.815, 6.894, 10.785], [2.112, 9.866, 11.22], [4.859, 0.7, 7.309], [10.501, 4.17, 9.251], [2.991, 7.48, 11.819], [5.759, 2.621, 12.783], [3.263, 0.778, 7.743], [5.823, 3.455, 9.229], [3.596, 4.834, 10.868], [3.914, 7.117, 8.789], [10.159, 9.804, 7.626], [5.763, 1.566, 11.569], [6.037, 6.415, 6.804], [4.265, 3.652, 8.77], [0.341, 3.535, 12.558], [5.835, 2.072, 10.038], [1.597, 3.864, 9.206], [1.127, 4.202, 13.835], [0.844, 1.93, 6.469], [7.196, 6.24, 7.962], [6.655, 10.052, 5.611], [10.175, 5.834, 5.483], [1.825, 1.88, 11.326], [10.162, 5.437, 10.199], [2.39, 1.992, 7.032], [0.628, 7.811, 10.644], [2.881, 0.73, 10.89], [7.415, 8.677, 6.006], [8.698, 9.247, 11.86], [10.011, 2.906, 10.162], [3.209, 0.916, 9.334], [9.21, 0.554, 8.138], [8.287, 7.394, 8.381], [0.267, 2.317, 11.489], [6.299, 2.237, 5.748], [8.869, 8.301, 5.361], [2.166, 8.318, 10.759], [10.222, 1.77, 7.669], [4.968, 2.391, 15.764], [7.136, 0.711, 11.654], [5.081, 5.579, 10.997], [7.6, 8.695, 7.648], [8.952, 0.293, 9.702], [2.43, 9.941, 7.272], [8.758, 8.199, 13.089], [6.34, 5.233, 17.837], [7.386, 8.092, 13.96], [3.501, 8.286, 14.405], [6.42, 8.694, 21.413], [6.678, 2.084, 14.5], [6.064, 7.519, 16.447], [2.922, 8.697, 21.415], [8.469, 8.268, 16.657], [10.03, -0.128, 17.772], [8.357, 1.134, 17.328], [9.484, 5.116, 17.582], [4.666, 6.291, 19.41], [2.05, 3.185, 14.699], [8.391, 0.116, 15.624], [4.665, 2.293, 20.987], [9.918, 6.255, 21.372], [1.168, 9.016, 19.602], [2.918, 3.442, 21.424], [7.832, 5.492, 15.511], [6.416, 1.0, 21.358], [2.896, 2.267, 17.263], [2.919, 10.131, 19.881], [1.161, 1.046, 19.402], [6.42, 10.132, 19.885], [4.664, 1.041, 19.401], [7.439, 2.642, 16.485], [9.92, 10.135, 19.888], [9.92, 8.699, 21.419], [10.065, 2.361, 16.924], [4.669, 9.014, 19.596], [8.169, 1.044, 19.405], [4.67, 7.547, 20.991], [2.731, 8.947, 16.146], [9.032, 3.932, 15.892], [1.166, 2.293, 20.992], [3.455, 3.723, 15.96], [6.413, 3.442, 21.414], [1.174, 1.224, 17.308], [6.751, 9.271, 15.622], [10.099, 9.179, 15.883], [8.171, 7.548, 20.992], [4.298, 5.487, 15.278], [6.417, 4.882, 19.89], [2.917, 4.883, 19.897], [4.664, 6.296, 17.242], [6.24, 0.182, 14.218], [1.169, 7.55, 20.996], [9.916, 1.003, 21.362], [2.029, 5.429, 13.383], [1.269, -0.008, 15.733], [8.325, 3.09, 14.098], [9.918, 4.885, 19.898], [8.172, 6.294, 19.409], [4.576, 0.94, 17.25], [9.98, 8.624, 14.018], [4.613, 9.966, 15.966], [8.169, 3.768, 19.604], [8.172, 9.016, 19.599], [3.119, 4.9, 17.599], [2.919, 6.254, 21.368], [6.504, 0.08, 17.621], [2.914, 1.0, 21.352], [1.168, 3.769, 19.61], [6.422, 6.252, 21.362], [3.581, 6.574, 13.466], [0.985, 7.901, 16.343], [4.664, 3.765, 19.599], [8.167, 2.296, 20.991], [9.916, 3.444, 21.424], [7.926, 6.417, 17.248], [2.869, -0.16, 17.789], [1.164, 6.296, 19.414], [9.108, 4.488, 13.083], [4.483, 10.029, 13.692], [6.645, 6.304, 14.306], [10.418, 4.74, 14.72], [3.305, 7.662, 17.477], [1.566, 6.628, 17.59]]}, "run_times": ["melt and quench of 2 cells with the learned potential PET-MAD, 64 runs (150 atoms): 2,123 to 4,184 s each on 4 vCPUs (AMD EPYC, Intel Xeon).", "r²SCAN relaxation, 127 runs (150 atoms): 63 to 584 s each on 16 vCPUs (AMD EPYC, Intel Xeon).", "HSE06 single point, 4 runs (150 atoms): 293 to 664 s each on 16 vCPUs (AMD EPYC)."]}